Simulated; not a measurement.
{"series": "Exchange of hydroxide, oxide or water for L, with a charge of 0, to give V(V) with 1 × L, at a net charge of +1", "what_changes": "the ligand L", "about": "These values are gathered from the members' own records, and the series may have further members that aren't given here. A pair of members is compared in the methods that have both. The methods disagree on it if two put it in opposite orders, each by more than any stated margin, and it's otherwise too close to tell if one is within that margin. Signs are counted likewise. A percentage is null where the mean size is within the margin. Agreement between methods doesn't show that they're right.", "quantities": [{"quantity": "log₁₀ K of exchange, with 12 outer waters", "methods_and_checks": ["Single points in def2-TZVPD and SMD water, with any CCSD(T) in a local approximation (DLPNO) and near its basis limit, on B3LYP-D4's structures and vibrations of the lowest forms that a learned potential proposed, at 25 °C. Any CCSD(T) has ωB97M-V's outer waters. All methods share their arrangements, which scatter by about 6 kJ/mol a solute, so small differences between members may be chance. We found too few measured constants of this sort to check it. As a rough guide, this is the check of our binding constants. Against 553 binding constants that were measured, or follow from measured constants, ωB97M-V's values with 12 outer waters were 2.5 powers of ten off on average (50% of their mean size), with a mean error of +1.8.", {"for": ["acetate, as C₂H₄O₂", "catecholate, as C₆H₆O₂", "fluoride, as HF", "glycinate, as C₂H₅NO₂", "malonate, as C₃H₄O₄", "oxalate, as C₂H₂O₄", "peroxide, as H₂O₂", "phosphate, as H₃PO₄", "silicate, as H₄SiO₄"], "about": "The local approximation can err more for a metal's oxo ions than for other species. On seven such reactions it was within 0.04 eV of canonical CCSD(T) for four, and off by 1.0, 2.2 and 2.3 powers of ten for the rest, the last being for HMnO₄'s pKa with no outer waters, which it puts at −2.0 against the canonical −4.3 (about 50% off)."}], "members": [{"member": "L-tartrate, as C₄H₆O₆", "note": "[VO₂(H₂O)₄]⁺ + C₄H₆O₆ ⇌ [VO₂(C₄H₆O₆)(H₂O)₃]⁺ + H₂O.", "ωB97M-V": -1.7, "r²SCAN-D4": -1.9}, {"member": "acetate, as C₂H₄O₂", "note": "[VO₂(H₂O)₄]⁺ + C₂H₄O₂ ⇌ [VO₂(C₂H₄O₂)(H₂O)₃]⁺ + H₂O.", "ωB97M-V": -0.7, "PBE0-D3(BJ)": -0.3, "r²SCAN-D4": -0.9}, {"member": "catecholate, as C₆H₆O₂", "note": "[VO₂(H₂O)₄]⁺ + C₆H₆O₂ ⇌ [VO(C₆H₅O₂)(OH)(H₂O)₂]⁺ + 2 H₂O.", "ωB97M-V": 2.2, "PBE0-D3(BJ)": 4.2, "r²SCAN-D4": 4.7}, {"member": "citrate, as C₆H₈O₇", "note": "[VO₂(H₂O)₄]⁺ + C₆H₈O₇ ⇌ [VO(C₆H₇O₇)(OH)(H₂O)]⁺ + 3 H₂O.", "ωB97M-V": 1.4, "PBE0-D3(BJ)": 4.1, "r²SCAN-D4": 3.3}, {"member": "fluoride, as HF", "note": "[VO₂(H₂O)₄]⁺ + HF ⇌ [VOF(OH)(H₂O)₃]⁺ + H₂O.", "ωB97M-V": 0.8, "PBE0-D3(BJ)": 0.8, "r²SCAN-D4": 0.9}, {"member": "glycinate, as C₂H₅NO₂", "note": "[VO₂(H₂O)₄]⁺ + C₂H₅NO₂ ⇌ [VO(C₂H₅NO₂)(OH)₂(H₂O)₂]⁺ + H₂O.", "ωB97M-V": 0.8, "PBE0-D3(BJ)": 0.2}, {"member": "malonate, as C₃H₄O₄", "note": "[VO₂(H₂O)₄]⁺ + C₃H₄O₄ ⇌ [VO₂(C₃H₄O₄)(H₂O)₃]⁺ + H₂O.", "ωB97M-V": -3.5, "PBE0-D3(BJ)": -3.7, "r²SCAN-D4": -3.8, "CCSD(T)": -4.0}, {"member": "oxalate, as C₂H₂O₄", "note": "[VO₂(H₂O)₄]⁺ + C₂H₂O₄ ⇌ [VO(C₂HO₄)(OH)(H₂O)₂]⁺ + 2 H₂O. Its record lists a doubt.", "ωB97M-V": -2.0, "PBE0-D3(BJ)": -0.7, "r²SCAN-D4": 0.1}, {"member": "peroxide, as H₂O₂", "note": "[VO₂(H₂O)₄]⁺ + H₂O₂ ⇌ [VO(O₂)(H₂O)₄]⁺ + H₂O.", "ωB97M-V": 6.7, "PBE0-D3(BJ)": 6.6, "r²SCAN-D4": 8.3, "CCSD(T)": 5.6}, {"member": "phosphate, as H₃PO₄", "note": "[VO₂(H₂O)₄]⁺ + H₃PO₄ ⇌ [VO₂(H₃PO₄)(H₂O)₃]⁺ + H₂O. Its record lists a doubt.", "ωB97M-V": -3.2, "PBE0-D3(BJ)": -2.9, "r²SCAN-D4": -4.1}, {"member": "silicate, as H₄SiO₄", "note": "[VO₂(H₂O)₄]⁺ + H₄SiO₄ ⇌ [VO(H₃SiO₄)(OH)(H₂O)₃]⁺ + H₂O.", "ωB97M-V": -3.2, "PBE0-D3(BJ)": -3.0, "r²SCAN-D4": -3.5}]}, {"quantity": "log₁₀ K of exchange, with no outer waters", "methods_and_checks": ["Single points in def2-TZVPD and SMD water, with any CCSD(T) in a local approximation (DLPNO) and near its basis limit, on B3LYP-D4's structures and vibrations of the lowest forms that a learned potential proposed, at 25 °C. Each species' form was chosen by ωB97M-V, allowing for outer waters, and so needn't be its lowest without them, or in another method. We found too few measured constants of this sort to check it. As a rough guide, this is the check of our binding constants. Against 553 binding constants that were measured, or follow from measured constants, ωB97M-V's values with no outer waters were 9.3 powers of ten off on average (185% of their mean size), with a mean error of +9.3.", {"for": ["acetate, as C₂H₄O₂", "catecholate, as C₆H₆O₂", "fluoride, as HF", "glycinate, as C₂H₅NO₂", "malonate, as C₃H₄O₄", "oxalate, as C₂H₂O₄", "peroxide, as H₂O₂", "phosphate, as H₃PO₄", "silicate, as H₄SiO₄"], "about": "The local approximation can err more for a metal's oxo ions than for other species. On seven such reactions it was within 0.04 eV of canonical CCSD(T) for four, and off by 1.0, 2.2 and 2.3 powers of ten for the rest, the last being for HMnO₄'s pKa with no outer waters, which it puts at −2.0 against the canonical −4.3 (about 50% off)."}], "members": [{"member": "L-tartrate, as C₄H₆O₆", "note": "[VO₂(H₂O)₄]⁺ + C₄H₆O₆ ⇌ [VO₂(C₄H₆O₆)(H₂O)₃]⁺ + H₂O.", "ωB97M-V": -4.0, "PBE0-D3(BJ)": -3.6, "r²SCAN-D4": -3.8, "LC-ωPBE-D3(BJ)": -4.3}, {"member": "acetate, as C₂H₄O₂", "note": "[VO₂(H₂O)₄]⁺ + C₂H₄O₂ ⇌ [VO₂(C₂H₄O₂)(H₂O)₃]⁺ + H₂O.", "PBE0-D3(BJ)": 0.1, "r²SCAN-D4": 0.3, "LC-ωPBE-D3(BJ)": -0.3}, {"member": "catecholate, as C₆H₆O₂", "note": "[VO₂(H₂O)₄]⁺ + C₆H₆O₂ ⇌ [VO(C₆H₅O₂)(OH)(H₂O)₂]⁺ + 2 H₂O.", "ωB97M-V": 0.5, "PBE0-D3(BJ)": 2.7, "r²SCAN-D4": 3.9, "LC-ωPBE-D3(BJ)": 0.7}, {"member": "citrate, as C₆H₈O₇", "note": "[VO₂(H₂O)₄]⁺ + C₆H₈O₇ ⇌ [VO(C₆H₇O₇)(OH)(H₂O)]⁺ + 3 H₂O.", "ωB97M-V": 3.5, "PBE0-D3(BJ)": 5.0, "r²SCAN-D4": 5.5, "LC-ωPBE-D3(BJ)": 4.6}, {"member": "fluoride, as HF", "note": "[VO₂(H₂O)₄]⁺ + HF ⇌ [VOF(OH)(H₂O)₃]⁺ + H₂O.", "ωB97M-V": 4.7, "PBE0-D3(BJ)": 5.0, "r²SCAN-D4": 6.7, "LC-ωPBE-D3(BJ)": 4.8}, {"member": "glycinate, as C₂H₅NO₂", "note": "[VO₂(H₂O)₄]⁺ + C₂H₅NO₂ ⇌ [VO(C₂H₅NO₂)(OH)₂(H₂O)₂]⁺ + H₂O.", "r²SCAN-D4": 7.1, "LC-ωPBE-D3(BJ)": 5.0, "CCSD(T)": 0.0}, {"member": "malonate, as C₃H₄O₄", "note": "[VO₂(H₂O)₄]⁺ + C₃H₄O₄ ⇌ [VO₂(C₃H₄O₄)(H₂O)₃]⁺ + H₂O.", "ωB97M-V": -1.2, "PBE0-D3(BJ)": -0.3, "r²SCAN-D4": -0.3, "LC-ωPBE-D3(BJ)": -0.9, "CCSD(T)": -1.7}, {"member": "oxalate, as C₂H₂O₄", "note": "[VO₂(H₂O)₄]⁺ + C₂H₂O₄ ⇌ [VO(C₂HO₄)(OH)(H₂O)₂]⁺ + 2 H₂O. Its record lists a doubt.", "ωB97M-V": -1.4, "PBE0-D3(BJ)": -0.5, "r²SCAN-D4": 0.2, "LC-ωPBE-D3(BJ)": -1.1}, {"member": "peroxide, as H₂O₂", "note": "[VO₂(H₂O)₄]⁺ + H₂O₂ ⇌ [VO(O₂)(H₂O)₄]⁺ + H₂O.", "ωB97M-V": 6.5, "PBE0-D3(BJ)": 6.7, "r²SCAN-D4": 9.1, "LC-ωPBE-D3(BJ)": 6.1}, {"member": "phosphate, as H₃PO₄", "note": "[VO₂(H₂O)₄]⁺ + H₃PO₄ ⇌ [VO₂(H₃PO₄)(H₂O)₃]⁺ + H₂O. Its record lists a doubt.", "ωB97M-V": 0.9, "PBE0-D3(BJ)": 1.7, "LC-ωPBE-D3(BJ)": 1.3}, {"member": "silicate, as H₄SiO₄", "note": "[VO₂(H₂O)₄]⁺ + H₄SiO₄ ⇌ [VO(H₃SiO₄)(OH)(H₂O)₃]⁺ + H₂O.", "ωB97M-V": 0.0, "PBE0-D3(BJ)": 1.0, "r²SCAN-D4": 1.7, "LC-ωPBE-D3(BJ)": -0.1}]}, {"quantity": "the product's shortest bond from the centre to that ligand, in Å", "methods_and_checks": ["B3LYP-D4 in C-PCM water, with no outer waters. Each species' form was chosen by ωB97M-V, allowing for outer waters, and so needn't be its lowest without them, or in another method."], "members": [{"member": "L-tartrate, as C₄H₆O₆", "note": "In [VO₂(C₄H₆O₆)(H₂O)₃]⁺.", "B3LYP-D4": 2.311}, {"member": "acetate, as C₂H₄O₂", "note": "In [VO₂(C₂H₄O₂)(H₂O)₃]⁺.", "B3LYP-D4": 2.263}, {"member": "catecholate, as C₆H₆O₂", "note": "In [VO(C₆H₅O₂)(OH)(H₂O)₂]⁺.", "B3LYP-D4": 1.812}, {"member": "citrate, as C₆H₈O₇", "note": "In [VO(C₆H₇O₇)(OH)(H₂O)]⁺.", "B3LYP-D4": 1.802}, {"member": "fluoride, as HF", "note": "In [VOF(OH)(H₂O)₃]⁺.", "B3LYP-D4": 1.776}, {"member": "glycinate, as C₂H₅NO₂", "note": "In [VO(C₂H₅NO₂)(OH)₂(H₂O)₂]⁺.", "B3LYP-D4": 2.0}, {"member": "malonate, as C₃H₄O₄", "note": "In [VO₂(C₃H₄O₄)(H₂O)₃]⁺.", "B3LYP-D4": 2.3}, {"member": "oxalate, as C₂H₂O₄", "note": "In [VO(C₂HO₄)(OH)(H₂O)₂]⁺.", "B3LYP-D4": 1.924}, {"member": "peroxide, as H₂O₂", "note": "In [VO(O₂)(H₂O)₄]⁺.", "B3LYP-D4": 1.846}, {"member": "phosphate, as H₃PO₄", "note": "In [VO₂(H₃PO₄)(H₂O)₃]⁺.", "B3LYP-D4": 1.974}, {"member": "silicate, as H₄SiO₄", "note": "In [VO(H₃SiO₄)(OH)(H₂O)₃]⁺.", "B3LYP-D4": 1.792}]}]}